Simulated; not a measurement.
{"formula": "Ba4ErRu3O12", "space_group": "Cm", "property": "Mössbauer parameters", "of": {"nucleus": "99Ru"}, "method": {"name": "r²SCAN", "program": "our DFT code", "known_error": "In our tests its isomer shifts missed 11 measured ones by 0.06 mm/s on average, of a range of 1.9."}, "notes": ["The parameters are for atoms at rest. Velocities are for the γ ray of 89.4 keV. The coupling is eQVzz, for the excited level's tabulated quadrupole moment Q of +231 mb (Stone, IAEA, INDC(NDS)-0833, 2021). A site's number counts its element's sites in the structure's order.", "The hyperfine field rests on the calculated magnetic order, leaves out its orbital and dipolar parts, which can be as large, and isn't given as a value. In our tests on two oxides, with parallel spins, it was 0.9 and 2.9 times the measured one.", "The isomer shift is against Ru metal, from the density at the nucleus by a straight line that is fitted to the measured shifts of 11 sites. Four of those are complex ions, which we calculated in salts of our own choice. We haven't compared this nucleus's calculated couplings with measured ones. Any hyperfine field from the 4f moments of Er is left out.", "The gradients are those of the magnetic state, whose order, uneven filling of the orbitals or slight distortion can give a site a gradient or an asymmetry that the structure's symmetry forbids.", "The gradient at Ru depends on how its open d shell is filled, which spin–orbit coupling, left out here, can change. In our tests on four salts of Fe with nearly degenerate d orbitals, the splittings were mostly 1.6 to 3 times too large.", "The remaining notes are on the crystal's structure and ground state.", "The crystal's structure is within 0.1 Å of space group C2/m.", "Er is calculated as trivalent, with its 4f electrons held in the core, so their moment and levels are left out. Its PAW file is pslibrary's, regenerated with an added f projector that was set by agreement with VASP.", "r²SCAN can choose the wrong magnetic order, or give one to a crystal that really has none."], "caution": "The crystal's structure or ground state is in some doubt; see the notes after the results.", "values": {"sites": {"Ru1": {"isomer_shift_mm_per_s": -0.05, "quadrupole_coupling_mm_per_s": -0.57, "Vzz_1e21_V_per_m2": -7.35, "asymmetry": 0.23, "Vzz_axis": "at 61° to its shortest bond (to O)", "contact_hyperfine_field_T": null}, "Ru2": {"isomer_shift_mm_per_s": -0.26, "quadrupole_coupling_mm_per_s": 1.28, "Vzz_1e21_V_per_m2": 16.5, "asymmetry": 0.09, "Vzz_axis": "at 44° to its shortest bond (to O)", "contact_hyperfine_field_T": null}, "Ru3": {"isomer_shift_mm_per_s": -0.02, "quadrupole_coupling_mm_per_s": -0.45, "Vzz_1e21_V_per_m2": -5.8, "asymmetry": 0.02, "Vzz_axis": "at 59° to its shortest bond (to O)", "contact_hyperfine_field_T": null}}, "mean_isomer_shift_mm_per_s": -0.11}, "structure": {"cell": {"a": 10.201, "b": 5.865, "c": 10.196, "beta": 108.93}, "sites": [["Ba", "2a", 0, 0, 0], ["Ba", "2a", 0.1566, 0, 0.4639], ["Ba", "2a", 0.414, 0, 0.2439], ["Ba", "2a", 0.5737, 0, 0.7112], ["Er", "2a", 0.2865, 0, 0.8553], ["Ru", "2a", 0.6971, 0, 0.0945], ["Ru", "2a", 0.7857, 0, 0.3538], ["Ru", "2a", 0.876, 0, 0.6158], ["O", "2a", 0.0717, 0, 0.7168], ["O", "2a", 0.5009, 0, 0.9944], ["O", "2a", 0.6767, 0, 0.4904], ["O", "2a", 0.8966, 0, 0.2194], ["O", "4b", 0.1664, 0.2639, 0.2295], ["O", "4b", 0.2341, 0.2632, 0.9808], ["O", "4b", 0.339, 0.263, 0.7287], ["O", "4b", 0.4078, 0.2695, 0.4801]], "relaxed_in": "r²SCAN", "starting_structure": "a calculated one from the Materials Project"}, "ground_state": {"method": "r²SCAN", "program": "our DFT code", "energy_above_hull_meV_per_atom": 5, "magnetic_order_without_4f_moments": "antiferromagnetic", "kind_of_order_is_decided_in_this_method": false}, "notes_on_the_results": {"notes": ["At Ru1 the calculation gives a contact hyperfine field of size 39.2 T.", "At Ru2 the calculation gives a contact hyperfine field of size 19.2 T.", "At Ru3 the calculation gives a contact hyperfine field of size 39.2 T.", "By Löwdin's projections, Ru1's d orbitals hold 6.12 electrons, and dxy + dx²−y² − (dxz + dyz)/2 − dz² is −0.20, with z along the axis of Vzz; Ru2's d orbitals hold 6.36 electrons, and dxy + dx²−y² − (dxz + dyz)/2 − dz² is +0.50, with z along the axis of Vzz; Ru3's d orbitals hold 6.09 electrons, and dxy + dx²−y² − (dxz + dyz)/2 − dz² is −0.16, with z along the axis of Vzz. These counts move charge from anions to cations, so they compare only between sites with like neighbours, and to about 0.03 electron. A positive imbalance makes Vzz more positive, but uneven p orbitals, which aren't counted, often outweigh it.", "The remaining notes are on the crystal's structure and ground state.", "The crystal's relaxation began in space group R-3m with 20 atoms in the primitive cell, and didn't keep that symmetry.", "The magnetic order is undecided, since the states that were compared may fill their orbitals differently.", "Without a U, the gap in r²SCAN of a compound with moments on an open d shell can be several times too narrow.", "The ground state leaves out spin–orbit coupling, which is strong on Ru, and can change or remove the moments, and with them the order and any gap."]}, "run_times": {"this_property": ["Our DFT code, r²SCAN single point with electric field gradients (40 atoms, 80 k-points, spin-polarised): 2.8 min on 16 vCPUs (AMD EPYC).", "Our DFT code, r²SCAN single point (40 atoms, 80 k-points, spin-polarised): 3.4 min on 16 vCPUs (AMD EPYC).", "Together these used 99 vCPU-minutes."]}}